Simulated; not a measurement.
{"title": "Infrared bands before and after a step. SiH₄(g) → SiH₃* + H*, at two neighbouring top atoms (bare Si and bare Si) on otherwise H-covered Si(111)", "sort": "dissociative adsorption", "process": "epitaxy on Si from the vapour, or its doping, pretreatment or contamination", "equation": "SiH₄(g) → SiH₃* + H*", "surface": "H-covered Si(111): unreconstructed. Each dangling bond bears H, except at the reacting site. The site is two neighbouring top atoms (Si and Si), which are bare. What it costs to uncover a site isn't counted. In the equation, * marks a group on the surface.", "molecules": ["silane"], "series": [{"series": "dissociative adsorption, as the face changes (reaction: SiH₄(g) → SiH₃* + H*; crystal: Si; cover of the other sites: H)", "what_changes": "the face", "here": "(111), at two neighbouring top atoms (bare Si and bare Si)"}, {"series": "dissociative adsorption, as the reaction changes (crystal: Si; face: (111); cover of the other sites: H; at two neighbouring top atoms (bare Si and bare Si))", "what_changes": "the reaction", "here": "SiH₄(g) → SiH₃* + H*"}], "method": {"structures": "The slab has 8 atomic layers, and was built at the bulk's r²SCAN+rVV10 lattice constants. Its lowest two layers are held, as is the underside's ending of H. The top's reconstruction and cover were chosen, and weren't tested against others. A learned potential (or in a few steps a rule) proposed the step's product, and r²SCAN+rVV10 in our DFT code relaxed it and the surface before the step. Lower forms may exist. The periodic cell is 11.53 by 11.53 Å at 120°, with about 10 Å of vacuum along z. For this record each method relaxed all but the 27 held atoms again, in that same cell, by our quasi-Newton optimiser on VASP's forces, to 0.015 eV/Å unless a doubt says otherwise.", "dft": "Plane-wave PAW DFT in VASP 6.6.1, with a cutoff of 520 eV, a 2×2 mesh of k-points shifted from Γ by 0.5 and 0.5 of a step, Gaussian smearing of 0.02 eV, a dipole correction, and no spin unless a note says so. A value is r²SCAN+rVV10's unless it names another method.", "vibrations": "Each method's force constants are from central differences of its forces, at ±0.03 Å, or ±0.015 Å for an H on C, N, O, F or another H. Only the atoms whose positions are listed move: the added and the reacting groups, some other groups whose bond to H the step stretches, shortens or turns, and some of the atoms that hold them. The others are held in place, and atoms that a translation of the slab relates share their constants.", "bands": "A band gathers nearby modes with one assignment, and gives their summed intensity and their mean wavenumber, weighted by the intensities of r²SCAN+rVV10's modes. Another method's modes, and those with every moving H replaced by D, are matched by overlap, and left out where that is poor. Modes under 300 cm⁻¹ aren't given, nor the slab's own, nor most that are dark because like groups move out of phase. A band's coupling is the kinetic energy that the held neighbours would have as free masses, as a share of its own. It's stated from 4%, where the band is less sure, and the band is left out from 8%, or from 30% for a ligand's own motion. Some that are given still lie among the slab's own phonons, and would mix with them.", "assignments": "Our code makes the assignments, by each bond's share of the potential energy and the bends' kinetic energies. Shares are rough for bends, and for bonds in a ring or a bridge, so a name with a share under half is unsure too. “On” lists a group's bonded neighbours, and a dash says nothing of a bond's order. Symmetric and antisymmetric compare a bridge's bonds to like atoms, and otherwise the like bonds of the atom that is named first. A force constant is the Cartesian one between the bond's two atoms, along the bond, and not a valence one.", "intensities": "An intensity is the usual double-harmonic one, per mole of cells, for only the named directions of the field. The normal one is from the slope of the whole cell's dipole, so it includes the slab's screening, and is that for a field in the vacuum. That slope is found from the forces in fields of ±0.1 V/Å. The in-plane one sums both directions, from PBEsol's Born charges by perturbation theory, with no dipole correction. These are rough on so few k-points, and what their sum misses zero by is taken off the slab's own heavy atoms. ", "anharmonicity": "“With anharmonicity” is an estimate for stretches of H, which takes each bond as a Morse oscillator whose exponent is from DFT's forces at ±0.06 Å, with one exponent for all of a carbon's H. It's rough for hydrogen-bonded groups."}, "known_errors": ["Against 31 measured bands of groups on semiconductors, r²SCAN+rVV10's wavenumbers (with anharmonicity for stretches of H, and otherwise harmonic) are a median 0.6% off, or 12 cm⁻¹, with 12 too high. 30 are within 6%, and the worst is 7% off. Of 23 differences of 20 cm⁻¹ or more between like bands, 23 have the right sign, and their median error is 30%. That passed our marks, which were a median of 2.5%, nine in ten within 6%, four signs in five, and differences to 50%.", "Intensities weren't checked on surfaces. In 21 measured bands of 8 small gases, r²SCAN+rVV10's are a median 18% off, and lie between 0.7 and 1.6 times the measured ones, which are themselves unsure by 10 to 20%.", "On 10 structures, letting one more shell of atoms move moved the bands above 1200 cm⁻¹ by a median of under 0.1% (at most 0.9%), and moved or split the lower ones by a median 0.7% (at most 7.4%). The former's intensities of over 10 km/mol changed by a median of under 1% (at most 87%).", "On 10 structures, a cutoff of 800 eV with finer grids (or on a metal a finer k-mesh and semicore shells) moved the bands above 1200 cm⁻¹ by a median 0.4% (at most 0.9%), and moved or split the lower ones by a median 0.2% (at most 2.1%). The former's intensities of over 10 km/mol changed by a median 3% (at most 25%).", "Wavenumbers are unscaled, and are for this one structure at rest, with its periodic images moving in phase. Overtones, Fermi resonances, line widths, temperature, other conformers and sites, and coupling to groups that are held are all left out."], "after_the_step": {"moving_atoms": "Si₃H₄", "modes_given": "12 of 21", "bands": [{"assignment": "antisymmetric Si–H stretch of SiH₃ on Si", "at": "Si89", "modes": 2, "harmonic_per_cm": {"r²SCAN+rVV10": 2212, "rev-vdW-DF2": 2143, "PBEsol": 2149}, "with_anharmonicity_per_cm": 2135, "harmonic_with_D_per_cm": 1598, "normal_intensity_km_per_mol": {"r²SCAN+rVV10": 0.1, "rev-vdW-DF2": 0.1, "PBEsol": 0.1}, "bond_Å": {"r²SCAN+rVV10": 1.485, "rev-vdW-DF2": 1.497, "PBEsol": 1.499}, "force_constant_eV_per_Å2": 16.6}, {"assignment": "symmetric Si–H stretch of SiH₃ on Si", "at": "Si89", "modes": 1, "harmonic_per_cm": {"r²SCAN+rVV10": 2199, "rev-vdW-DF2": 2127, "PBEsol": 2132}, "with_anharmonicity_per_cm": 2122, "harmonic_with_D_per_cm": 1564, "in_plane_intensity_km_per_mol": {"PBEsol": 0.4}, "bond_Å": {"r²SCAN+rVV10": 1.485, "rev-vdW-DF2": 1.497, "PBEsol": 1.499}, "force_constant_eV_per_Å2": 16.6}, {"assignment": "Si–H stretch of SiH on three Si", "at": "Si1", "modes": 1, "harmonic_per_cm": {"r²SCAN+rVV10": 2145, "rev-vdW-DF2": 2068, "PBEsol": 2085}, "with_anharmonicity_per_cm": 2065, "harmonic_with_D_per_cm": 1542, "in_plane_intensity_km_per_mol": {"PBEsol": 0.6}, "bond_Å": {"r²SCAN+rVV10": 1.495, "rev-vdW-DF2": 1.509, "PBEsol": 1.509}, "force_constant_eV_per_Å2": 15.8}, {"assignment": "antisymmetric deformation of SiH₃ on Si", "at": "Si89", "modes": 2, "harmonic_per_cm": {"r²SCAN+rVV10": 936, "rev-vdW-DF2": 905, "PBEsol": 885}, "harmonic_with_D_per_cm": 671, "normal_intensity_km_per_mol": {"r²SCAN+rVV10": 0.0, "rev-vdW-DF2": 0.0, "PBEsol": 0.0}}, {"assignment": "umbrella of SiH₃ on Si", "at": "Si89", "modes": 1, "harmonic_per_cm": {"r²SCAN+rVV10": 860, "rev-vdW-DF2": 833, "PBEsol": 804}, "harmonic_with_D_per_cm": 639, "in_plane_intensity_km_per_mol": {"PBEsol": 0.0}}, {"assignment": "bend of SiH on three Si", "at": "Si1", "modes": 2, "harmonic_per_cm": {"r²SCAN+rVV10": 629, "rev-vdW-DF2": 605, "PBEsol": 591}, "harmonic_with_D_per_cm": 469, "normal_intensity_km_per_mol": {"r²SCAN+rVV10": 0.0, "rev-vdW-DF2": 0.0, "PBEsol": 0.0}}, {"assignment": "rock of SiH₃ on Si", "at": "Si89", "modes": 2, "harmonic_per_cm": {"r²SCAN+rVV10": 519, "rev-vdW-DF2": 504, "PBEsol": 488}, "harmonic_with_D_per_cm": 422, "normal_intensity_km_per_mol": {"r²SCAN+rVV10": 0.0, "rev-vdW-DF2": 0.0, "PBEsol": 0.0}}, {"assignment": "Si–Si stretch of SiH₃ on Si", "at": "Si89", "mixed_with": "motion of the slab's own bonds (19%)", "modes": 1, "harmonic_per_cm": {"r²SCAN+rVV10": 458, "rev-vdW-DF2": 444, "PBEsol": 447}, "harmonic_with_D_per_cm": 447, "normal_intensity_km_per_mol": {"r²SCAN+rVV10": 0.1, "rev-vdW-DF2": 0.1, "PBEsol": 0.2}, "in_plane_intensity_km_per_mol": {"PBEsol": 0.0}, "bond_Å": {"r²SCAN+rVV10": 2.34, "rev-vdW-DF2": 2.351, "PBEsol": 2.342}, "force_constant_eV_per_Å2": 8.9}], "positions_Å": "Si1 0.00 2.22 16.41; Si5 1.93 5.55 16.42; Si89 1.93 5.54 18.76; H90 0.00 2.20 17.90; H91 1.95 6.93 19.28; H92 0.72 4.85 19.27; H93 3.13 4.82 19.26"}, "difference_spectrum": {"about": "r²SCAN+rVV10's harmonic spectrum of the moving groups alone, after the step less before, for a field along the normal, with Gaussian lines 20 cm⁻¹ wide at half height. These are its largest peaks above 1000 cm⁻¹ that come from the bands given, each as the km/mol of one line of the same height. A band that only shifts makes a loss beside a gain, though one of the two can be too low or too weak to be listed. Gases aren't included. Nor are any groups that were held, whose intensities can change by as much or more, as an adsorbate screens or turns them.", "peaks": [{"per_cm": 2199, "mostly": "symmetric Si–H stretch of SiH₃ on Si"}, {"per_cm": 2145, "mostly": "Si–H stretch of SiH on three Si"}]}, "notes": ["No bands were calculated before the step, where the reacting site has only bare atoms."], "run_times": ["r²SCAN+rVV10 relaxation in VASP, after a rough warm-up in PBEsol (93 atoms): 499 s on 32 vCPUs (AMD EPYC).", "r²SCAN+rVV10 force constants and dipole derivatives by finite differences in VASP, after a rough warm-up in PBEsol, 2 runs (93 atoms): 4,191 to 5,222 s each on 32 vCPUs (AMD EPYC, Intel Xeon).", "r²SCAN+rVV10 forces in two fields along the normal in VASP, after a rough warm-up in PBEsol (93 atoms): 508 s on 32 vCPUs (AMD EPYC).", "rev-vdW-DF2 relaxation in VASP, after a rough warm-up in PBEsol (93 atoms): 809 s on 16 vCPUs (AMD EPYC).", "rev-vdW-DF2 force constants and dipole derivatives by finite differences in VASP, after a rough warm-up in PBEsol (93 atoms): 5,205 s on 16 vCPUs (AMD EPYC).", "rev-vdW-DF2 forces in two fields along the normal in VASP, after a rough warm-up in PBEsol (93 atoms): 828 s on 16 vCPUs (Intel Xeon).", "PBEsol relaxation in VASP, after a rough warm-up in PBEsol (93 atoms): 380 s on 16 vCPUs (AMD EPYC).", "PBEsol force constants and dipole derivatives by finite differences in VASP, after a rough warm-up in PBEsol (93 atoms): 4,348 s on 16 vCPUs (AMD EPYC).", "PBEsol Born charges by perturbation theory in VASP, after a rough warm-up in PBEsol (93 atoms): 2,166 s on 16 vCPUs (AMD EPYC).", "PBEsol forces in two fields along the normal in VASP, after a rough warm-up in PBEsol (93 atoms): 471 s on 16 vCPUs (AMD EPYC)."]}